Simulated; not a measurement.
{"formula": "InGaN2", "space_group": "I-42d", "property": "surface energy and band edges", "of": {"face": "(1 0 1)", "terminations": ["In, with N at 0.53 Å beneath it as cut", "N, with Ga at 0.38 Å beneath it as cut"]}, "method": {"name": "r²SCAN on a slab", "program": "dft"}, "notes": ["The cut breaks 12.0 In–N (2.16 Å) and 4.0 Ga–N (1.96 Å) bonds per nm², for the two new faces together.", "The slab's two sides differ, so its energy and stress are their means, and any pair of numbers is in the order of the terminations.", "The slab is bare and stoichiometric. A learned potential (PET-OMat) chose its cut."], "caution": "Some of these results are doubtful; see the notes after them.", "values": {"mean_surface_energy_J_per_m2": null, "ionisation_energy_eV": null, "electron_affinity_eV": null}, "structure": {"cell": {"a": 4.771, "c": 9.364}, "sites": [["In", "4a", 0, 0, 0], ["Ga", "4b", 0, 0, 0.5], ["N", "8d", 0.2863, 0.25, 0.125]], "relaxed_in": "r²SCAN", "starting_structure": "a calculated one from the Alexandria database", "slab": {"atoms": 40, "thickness_A": 21.3, "surface_cell": {"a": 4.77, "b": 5.77, "gamma": 114.4}}}, "ground_state": {"method": "r²SCAN", "program": "dft", "energy_above_hull_meV_per_atom": 33, "magnetic_order": "none"}, "notes_on_the_results": {"notes": ["As cut, the slab has an electric field inside, from a polar cut or from charge that passes between its sides, and it wasn't relaxed. Another termination of this face needn't have one. Such a field tilts a slab's levels, and makes its energy depend on its thickness. So its figures are unreliable, and none is given as a value.", "The remaining notes are on the crystal's structure and ground state.", "At its size, the gap in r²SCAN is typically 20 to 40% too narrow, by our tests, and can be under half the real one."], "on_the_method": {"known_error": "None applies, since it gives no value."}}, "run_times": {"this_property": ["The learned potential PET-OMat, first guess at the structure, which DFT may not use (8 atoms): 10 s on 4 vCPUs (AMD EPYC).", "The learned potential PET-OMat, screening and relaxations of candidate slabs, 4 runs (at most 128 atoms): from 49 s (1 face) to 5.5 min (13 faces) on 16 vCPUs (AMD EPYC), summing to 8.2 min.", "r²SCAN relaxation in a fixed cell, 8 runs (cell with vacuum): from 29 s (32 atoms, 16 k-points, 5 steps) to 1.9 min (48 atoms, 15 k-points, 17 steps) on 16 vCPUs (AMD EPYC), summing to 8.4 min.", "r²SCAN single point, 19 runs: from 14 s (48 atoms, 6 k-points, cell with vacuum) to 7.9 min (80 atoms, 70 k-points, cell with vacuum) on 16 vCPUs (AMD EPYC), summing to 25 min.", "r²SCAN single point, 8 runs: from 5 s (8 atoms, 250 k-points) to 60 s (8 atoms, 1,920 k-points) on 4 vCPUs (AMD EPYC), summing to 3.1 min.", "r²SCAN single point with band energies, 4 runs (cell with vacuum): from 70 s (48 atoms, 25 k-points, bands at 38 k-points) to 2.7 min (80 atoms, 20 k-points, bands at 29 k-points) on 16 vCPUs (AMD EPYC), summing to 7.5 min.", "r²SCAN single point with band energies, 2 runs (8 atoms, bands at 1 k-point): 5 s (6×6×6 k-mesh) and 6 s (147 k-points) on 4 vCPUs (AMD EPYC).", "HSE06 single point (8 atoms, 147 k-points): 29 s on 16 vCPUs (Intel Xeon).", "HSE06 single point, 4 runs (cell with vacuum): from 3.8 min (32 atoms, 9 k-points) to 27 min (48 atoms, 8 k-points) on 16 vCPUs (AMD EPYC), summing to 61 min.", "Together these used 30 vCPU-hours.", "These runs were for 6 cuts of its faces together."]}}